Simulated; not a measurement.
{"material": "amorphous SiO₂/largely crystalline HfO₂ with an oxide layer of 50% C and 50% Ca", "family": "dipole layers between amorphous silica and largely crystalline hafnia", "design": {"dopant": "C", "codopant": "Ca", "share": 50}, "added_cations_1e14_per_cm2": {"C": 3.63, "Ca": 3.63}, "method": "Learned potentials made this structure. NEP89 quenched the two films, and PET-MAD relaxed them, and then, with every mass set to 25 u, melted the middle of the stack at 5000 K, held it at 3200 K for 4.5 ps, cooled it to 1400 K in 9 ps and then to 100 K, and relaxed it. r²SCAN at 500 eV (PAW, Γ point, dipole correction) then relaxed it for up to 12 steps, towards 0.12 eV/Å. Atoms tagged 0 stayed where the potentials put them, and those tagged 2 moved as one body. The undoped stacks' and crystalline oxides' values were calculated beforehand in the DFT code, with the same PAW files. A threshold shift is the vacuum step of a blank, which is the same stack with a layer of HfO₂, less this stack's. In trials with C alone, no chain of bonds joined the silica to the hafnia in 12 of 16 cells. The shift of such a cell is that of two separate faces with the oxide between them, and not of a bonded gate stack. About half of the carbon was free CO₂.", "check_against_measurements": "This method missed its check: for six elements, differences between mean shifts were 0.32 V off, where 0.25 was allowed and predicting no change gives 0.44. That supports a large change's direction, and not its size. The other quantities are unchecked. No measured shift was compared for C. No measured shift was compared for Ca.", "limits": "There is no silicon channel, gate metal or fixed charge, and the layer was put at the interface by hand. The potentials have no explicit long-range electrostatics. PET-MAD's energies favour large dipoles more than r²SCAN's do, so it probably exaggerates differences between layers. The slab's free faces can set its gap. The melt's height is fixed by an assumed volume for each oxide, which the added thickness mostly repeats.", "note": "This is one small glass. Its step scatters from glass to glass by 0.6 to 1.2 V, depending on the layer, so only the mean of many is a prediction. A state's shares are as the DFT code divides it among the atoms, and another division would give other shares.", "zero_of_the_shifts": "The blank only adds HfO₂ to HfO₂, which should shift nothing, yet its vacuum step lies 0.26 ± 0.05 V from that of the stack with no layer, for an unknown cause. So the zero of these shifts is unsure by about that much, and those from the blank were mostly more negative than the measured ones.", "threshold_shift_of_all_cells_V": {"mean": -0.777, "standard_error": 0.092, "cells": 124, "mean_from_the_stack_with_no_layer": -0.517}, "r2SCAN": {"vacuum_step_hafnia_less_silica_eV": 0.745, "slab_gap_eV": 3.363, "highest_filled_state_shares": {"O": 0.95, "Si": 0.0, "Hf": 0.05, "Ca": 0.0, "C": 0.0}, "lowest_empty_state_shares": {"O": 0.7, "Si": 0.27, "Hf": 0.0, "Ca": 0.01, "C": 0.02}, "threshold_shift_V": -1.696, "largest_force_left_eV_per_angstrom": 0.09, "dopants": {"C": {"effective_coordination_number": 2.67, "oxygen_bond_angstrom": 1.248, "share_of_its_oxygens_on_Si": 0.18, "share_of_its_oxygens_on_Hf": 0.45}, "Ca": {"effective_coordination_number": 4.76, "oxygen_bond_angstrom": 2.35, "share_of_its_oxygens_on_Si": 0.35, "share_of_its_oxygens_on_Hf": 0.65}}, "Si_O_Si_bridges": 43, "oxygens_on_one_Si": 10, "O_O_bonds": 0}, "structure_from_the_learned_potentials": {"cell_angstrom": [10.5, 10.5, 29.0], "elements": "O O O O Si O O Si O O O Si O O Si O O Si O O O O O O O O O O Si O Si O Si O O Si O Si O O O O Si O Si O O Si O O Si Si Si O O Si O O O O O Si Si O Si Si O Si Si Si O O O O O O O O O O Hf Hf Hf Hf Hf O Hf O O Hf Hf O O O O O O O O Hf O O O Hf Hf O Hf O O Hf Hf O Hf O O Hf O O O O O O Hf O O Hf Hf Hf O O Hf Hf Hf O Hf O O O O O O O O O O O O Ca C O O O O C O O O C Ca Ca O O C Ca", "tags": "01000010101100001000110010110110011101110110101010101000111111100011011021212121222121112212122222112212122111122221211112211211211122221111122111111111111111111111", "positions_angstrom": [[1.927, 1.31, 7.477], [2.984, 0.848, 13.952], [3.949, 4.829, 5.705], [0.362, 1.265, 5.356], [1.901, 1.433, 5.844], [4.692, 8.739, 5.221], [6.872, 5.645, 12.793], [2.369, 4.428, 5.835], [2.187, 0.201, 11.409], [0.579, 6.617, 7.279], [2.485, 6.254, 9.63], [5.888, 5.332, 11.612], [9.398, 4.539, 7.056], [5.057, 4.369, 7.906], [8.849, 8.543, 5.901], [2.846, 0.21, 5.329], [1.966, 8.615, 13.122], [0.757, 1.27, 8.593], [10.086, 7.746, 5.18], [2.122, 8.178, 5.7], [0.414, 6.988, 14.457], [10.492, 7.627, 9.711], [7.41, 8.107, 5.268], [7.438, 3.297, 8.282], [5.371, 2.656, 9.743], [5.612, 6.641, 6.515], [4.806, 7.744, 9.106], [2.933, 8.375, 10.747], [5.364, 5.053, 6.475], [0.963, 6.411, 11.819], [4.713, 2.638, 11.194], [6.166, 9.104, 7.339], [8.04, 3.655, 6.804], [3.123, 2.647, 11.107], [0.472, 1.008, 14.992], [9.8, 8.81, 8.861], [9.86, 1.13, 7.788], [1.68, 1.756, 14.273], [5.292, 1.263, 11.854], [0.204, 5.121, 9.423], [2.357, 2.89, 5.282], [1.12, 2.227, 12.748], [1.495, 7.026, 13.262], [6.804, 4.389, 5.994], [1.802, 1.763, 11.363], [1.598, 4.3, 7.291], [4.483, 9.554, 12.331], [5.981, 8.136, 6.032], [4.2, 7.569, 15.536], [1.528, 5.65, 5.081], [5.504, 10.266, 11.236], [9.491, 1.085, 6.201], [6.13, 3.875, 9.016], [8.904, 10.156, 5.749], [3.611, 9.394, 7.527], [0.962, 7.053, 5.762], [5.22, 3.853, 12.123], [0.454, 9.988, 8.917], [8.443, 9.284, 9.839], [0.897, 2.003, 10.003], [6.522, 4.984, 10.127], [3.655, 6.127, 15.127], [3.76, 7.116, 10.167], [8.875, 8.168, 7.475], [4.966, 9.235, 8.418], [0.256, 5.11, 7.794], [4.629, 6.326, 11.279], [0.936, 6.397, 10.183], [3.306, 9.262, 5.928], [2.844, 9.36, 12.0], [5.137, 10.264, 9.665], [8.444, 2.309, 5.981], [2.521, 6.607, 23.857], [10.0, 9.053, 16.51], [2.517, 1.358, 23.86], [2.367, 5.642, 20.201], [6.019, 9.047, 23.916], [9.958, 3.226, 16.853], [4.266, 1.397, 21.906], [9.516, 5.472, 20.271], [9.519, 5.236, 22.386], [4.269, 2.651, 23.49], [0.77, 7.899, 23.488], [9.425, 4.314, 18.481], [7.768, 7.9, 23.488], [2.614, 5.489, 16.209], [0.64, 6.732, 19.704], [9.434, 10.499, 20.287], [7.768, 1.4, 21.905], [0.769, 2.649, 23.489], [9.781, 1.238, 16.571], [2.52, 9.048, 23.919], [4.991, 2.37, 15.35], [0.77, 4.121, 22.1], [0.765, 1.399, 21.904], [2.519, 3.799, 23.918], [9.518, 6.604, 23.858], [7.766, 6.65, 21.903], [8.995, 8.913, 12.014], [0.831, 10.361, 19.626], [6.017, 6.606, 23.858], [9.519, 3.795, 23.911], [4.086, 4.154, 18.194], [2.521, 10.486, 22.391], [5.426, 8.387, 16.988], [6.019, 1.358, 23.86], [6.019, 5.236, 22.387], [9.3, 7.804, 19.232], [6.741, 8.118, 18.701], [8.472, 8.932, 17.759], [3.711, 3.56, 16.377], [7.768, 9.373, 22.1], [6.019, 10.486, 22.39], [9.52, 9.044, 23.911], [6.02, 3.798, 23.915], [7.762, 1.319, 19.755], [4.267, 6.648, 21.901], [8.2, 0.445, 17.864], [6.079, 0.007, 20.315], [5.985, 5.533, 20.267], [2.825, 10.195, 16.653], [4.269, 4.121, 22.1], [4.268, 7.898, 23.488], [3.566, 1.556, 17.704], [8.142, 2.356, 15.174], [7.769, 2.651, 23.488], [4.592, 1.139, 19.752], [7.644, 6.611, 19.717], [4.269, 9.371, 22.101], [4.247, 7.195, 18.172], [4.938, 0.695, 14.347], [4.19, 5.707, 19.375], [9.52, 10.486, 22.388], [0.773, 9.372, 22.101], [2.519, 5.236, 22.388], [7.768, 4.122, 22.099], [6.061, 2.354, 19.375], [8.423, 0.196, 14.994], [1.329, 8.506, 19.02], [9.041, 2.754, 19.563], [2.646, 0.337, 20.262], [9.519, 1.354, 23.861], [0.768, 6.647, 21.903], [0.414, 5.7, 18.0], [9.759, 4.391, 13.628], [2.834, 6.196, 13.697], [8.865, 3.178, 11.871], [0.578, 4.855, 15.686], [7.816, 1.248, 14.631], [4.768, 4.937, 15.182], [5.393, 9.959, 15.661], [6.982, 9.656, 11.494], [2.084, 3.056, 15.183], [3.582, 0.278, 17.431], [6.892, 1.234, 13.73], [4.501, 10.129, 18.136], [7.848, 5.378, 18.166], [8.227, 9.257, 11.136], [6.478, 3.898, 14.253], [8.967, 8.469, 14.551], [7.352, 8.178, 16.248], [0.571, 0.812, 17.993], [9.333, 3.778, 12.736], [1.606, 8.244, 16.691]]}, "structure_after_r2SCAN": {"cell_angstrom": [10.5, 10.5, 29.0], "elements": "O O O O Si O O Si O O O Si O O Si O O Si O O O O O O O O O O Si O Si O Si O O Si O Si O O O O Si O Si O O Si O O Si Si Si O O Si O O O O O Si Si O Si Si O Si Si Si O O O O O O O O O O Hf Hf Hf Hf Hf O Hf O O Hf Hf O O O O O O O O Hf O O O Hf Hf O Hf O O Hf Hf O Hf O O Hf O O O O O O Hf O O Hf Hf Hf O O Hf Hf Hf O Hf O O O O O O O O O O O O Ca C O O O O C O O O C Ca Ca O O C Ca", "tags": "01000010101100001000110010110110011101110110101010101000111111100011011021212121222121112212122222112212122111122221211112211211211122221111122111111111111111111111", "positions_angstrom": [[1.927, 1.31, 7.477], [2.931, 0.964, 13.795], [3.949, 4.829, 5.705], [0.362, 1.265, 5.356], [1.901, 1.433, 5.844], [4.692, 8.739, 5.221], [6.859, 5.74, 12.73], [2.369, 4.428, 5.835], [2.224, 0.28, 11.277], [0.579, 6.617, 7.279], [2.454, 6.285, 9.571], [5.867, 5.375, 11.576], [9.398, 4.539, 7.056], [5.057, 4.369, 7.906], [8.849, 8.543, 5.901], [2.846, 0.21, 5.329], [1.872, 8.698, 12.993], [0.757, 1.27, 8.593], [10.086, 7.746, 5.18], [2.122, 8.178, 5.7], [0.342, 7.058, 14.341], [10.449, 7.641, 9.67], [7.41, 8.107, 5.268], [7.438, 3.297, 8.282], [5.376, 2.672, 9.733], [5.612, 6.641, 6.515], [4.809, 7.748, 9.094], [2.895, 8.415, 10.662], [5.364, 5.053, 6.475], [0.901, 6.444, 11.75], [4.676, 2.697, 11.166], [6.166, 9.104, 7.339], [8.04, 3.655, 6.804], [3.09, 2.769, 11.051], [0.396, 1.05, 14.831], [9.779, 8.843, 8.853], [9.86, 1.13, 7.788], [1.604, 1.824, 14.162], [5.157, 1.283, 11.798], [0.182, 5.13, 9.409], [2.357, 2.89, 5.282], [1.042, 2.294, 12.636], [1.43, 7.107, 13.164], [6.804, 4.389, 5.994], [1.797, 1.837, 11.302], [1.598, 4.3, 7.291], [4.448, 9.54, 12.257], [5.981, 8.136, 6.032], [4.094, 7.695, 15.329], [1.528, 5.65, 5.081], [5.458, 10.299, 11.206], [9.491, 1.085, 6.201], [6.135, 3.887, 9.016], [8.904, 10.156, 5.749], [3.611, 9.394, 7.527], [0.962, 7.053, 5.762], [5.228, 3.894, 12.09], [0.455, 10.001, 8.915], [8.411, 9.359, 9.776], [0.876, 2.065, 9.952], [6.514, 5.022, 10.096], [3.58, 6.23, 14.981], [3.726, 7.138, 10.134], [8.875, 8.168, 7.475], [4.966, 9.235, 8.418], [0.256, 5.11, 7.794], [4.586, 6.332, 11.232], [0.908, 6.425, 10.137], [3.306, 9.262, 5.928], [2.81, 9.418, 11.91], [5.127, 10.294, 9.624], [8.444, 2.309, 5.981], [2.283, 6.652, 23.56], [9.858, 9.117, 16.364], [2.279, 1.403, 23.563], [2.114, 5.692, 19.93], [5.781, 9.092, 23.619], [9.818, 3.313, 16.579], [4.028, 1.442, 21.609], [9.29, 5.506, 19.973], [9.282, 5.281, 22.089], [4.031, 2.696, 23.193], [0.532, 7.944, 23.191], [9.233, 4.377, 18.196], [7.53, 7.945, 23.19], [2.517, 5.595, 16.037], [0.412, 6.794, 19.45], [9.175, 10.534, 19.97], [7.53, 1.445, 21.608], [0.531, 2.694, 23.192], [9.645, 1.319, 16.366], [2.282, 9.093, 23.622], [4.969, 2.523, 15.238], [0.533, 4.166, 21.803], [0.527, 1.444, 21.607], [2.281, 3.844, 23.62], [9.28, 6.649, 23.561], [7.528, 6.695, 21.606], [8.949, 8.916, 11.93], [0.609, 10.426, 19.398], [5.779, 6.652, 23.561], [9.281, 3.84, 23.614], [3.868, 4.254, 18.068], [2.283, 10.531, 22.094], [5.276, 8.492, 16.816], [5.781, 1.403, 23.563], [5.781, 5.281, 22.09], [9.093, 7.849, 19.027], [6.554, 8.187, 18.484], [8.316, 9.026, 17.584], [3.606, 3.67, 16.25], [7.531, 9.418, 21.803], [5.781, 10.532, 22.093], [9.282, 9.089, 23.614], [5.782, 3.843, 23.618], [7.523, 1.4, 19.46], [4.029, 6.693, 21.604], [8.016, 0.545, 17.562], [5.84, 0.076, 20.012], [5.779, 5.589, 19.974], [2.612, 10.282, 16.374], [4.031, 4.166, 21.804], [4.031, 7.943, 23.191], [3.361, 1.643, 17.425], [8.1, 2.388, 14.901], [7.531, 2.696, 23.192], [4.356, 1.223, 19.482], [7.436, 6.632, 19.438], [4.031, 9.416, 21.804], [4.015, 7.312, 17.942], [4.879, 0.857, 14.256], [3.956, 5.862, 19.198], [9.283, 10.531, 22.091], [0.535, 9.417, 21.804], [2.281, 5.281, 22.091], [7.53, 4.168, 21.802], [5.839, 2.411, 19.039], [8.386, 0.226, 14.731], [1.123, 8.567, 18.803], [8.81, 2.826, 19.271], [2.426, 0.397, 19.984], [9.281, 1.399, 23.564], [0.53, 6.692, 21.606], [0.218, 5.791, 17.714], [9.663, 4.452, 13.402], [2.774, 6.273, 13.54], [8.819, 3.229, 11.621], [0.485, 4.934, 15.506], [7.768, 1.268, 14.382], [4.703, 5.064, 15.07], [5.307, 10.102, 15.544], [6.957, 9.725, 11.436], [2.0, 3.143, 15.036], [3.36, 0.36, 17.165], [6.808, 1.243, 13.523], [4.238, 10.196, 17.898], [7.662, 5.437, 17.833], [8.184, 9.306, 11.072], [6.488, 4.067, 14.289], [8.85, 8.472, 14.445], [7.218, 8.256, 16.057], [0.418, 0.931, 17.791], [9.26, 3.833, 12.501], [1.487, 8.255, 16.549]]}, "run_times": ["melt and quench of 2 cells with the learned potential PET-MAD, 64 runs (164 atoms): 2,156 to 4,932 s each on 4 vCPUs (AMD EPYC, Intel Xeon).", "r²SCAN relaxation, 125 runs (164 atoms): 141 to 1,114 s each on 16 vCPUs (AMD EPYC, Intel Xeon).", "HSE06 single point, 4 runs (164 atoms): 451 to 696 s each on 16 vCPUs (AMD EPYC)."]}